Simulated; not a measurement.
{"formula": "Na4CeY3S8", "space_group": "R-3m", "property": "refractive index and optical absorption", "method": {"name": "r²SCAN by independent particles, moved to HSE06's gap, without excitons, local fields, phonons or spin–orbit coupling", "program": "dft", "known_error": "We have no test on magnets, and in our tests on 54 other crystals with direct gaps over 1.2 eV, it missed the refractive index measured below the gap by 3% on average."}, "notes": ["Spin–orbit coupling, which is left out, splits a partly filled f shell, and may change the gap and this spectrum markedly.", "The onsets share the error of HSE06's gap. We have no test on such magnets, and in our tests on 44 magnetic insulators of 3d metals HSE06 missed the measured gap by 0.7 eV on average.", "The remaining notes are on the crystal's structure and ground state.", "r²SCAN leaves the 4f electron of trivalent Ce at the Fermi level, which can make an insulator a metal. A partly filled 4f shell has several states in r²SCAN, and a calculation can end in one that is up to 0.1 eV per atom above the lowest.", "Beside the open 4f shell of trivalent Ce, Eu or Yb, the gap in r²SCAN usually opens at the 4f levels, and was 4 to 8 times too narrow in our tests on five oxides.", "r²SCAN can choose the wrong magnetic order, or give one to a crystal that really has none."], "caution": "Some of these results are doubtful; see the notes after them.", "values": {"refractive_index_at_long_wavelengths": 2.05, "electronic_permittivity": 4.2, "refractive_index_at_589_nm": 2.11, "refractive_index_at_589_nm_by_polarisation": {"across c": 2.14, "along c": 2.03}, "birefringence_at_long_wavelengths": 0.093, "birefringence_at_589_nm": 0.106, "abbe_number": 25, "onset_of_direct_absorption_at_1_per_μm_eV": 3.08, "onset_above_band_gap_eV": 0.29, "onset_of_direct_absorption_at_10_per_μm_eV": 5.53, "direct_absorption_at_589_nm_per_μm": 0, "efficiency_of_an_ideal_solar_cell_0.5_μm_thick_by_direct_absorption_percent": 3.2}, "structure": {"cell": {"a": 8.051, "c": 19.861}, "sites": [["Na", "3a", 0, 0, 0], ["Na", "9e", 0.5, 0, 0], ["Ce", "3b", 0, 0, 0.5], ["Y", "9d", 0.5, 0, 0.5], ["S", "6c", 0, 0, 0.2425], ["S", "18h", 0.1624, 0.8376, 0.0898]], "relaxed_in": "r²SCAN", "starting_structure": "a calculated one from the Alexandria database"}, "ground_state": {"method": "r²SCAN", "program": "dft", "energy_above_hull_meV_per_atom": 6, "magnetic_order": "ferromagnetic", "kind_of_order_is_decided_in_this_method": false}, "notes_on_the_results": {"notes": ["Every transition is moved up by 2.09 eV, which makes the least direct gap 2.80 eV, as in HSE06. That is also its band gap, to within 0.02 eV. The calculated cell is nearly 4 copies of a smaller one, whose bands it folds together, so the least direct gap here may be an indirect gap of that smaller cell.", "The transition across r²SCAN's least direct gap, at Γ in this cell's folded zone, is weak: its Kane energy 2|p|²/m is 0.04 eV, as a mean over polarisations (0.06 across c and 0.00 along c). That is summed over the 2 transitions within about 0.03 eV of the lowest. The first transition at that point whose mean Kane energy is 1 eV or more lies 2.66 eV higher.", "Some polarisation reaches 1 per μm at 3.05 eV, but from 4.24 to 5.37 eV none does, and only at 5.38 eV do they all. By axis, it is first reached at 3.05 eV across c and 5.38 eV along c. In between, the strongest absorption falls back to 0.22 per μm, at 4.66 eV.", "Up to 10 eV, the mean ε₂, smoothed by 0.1 eV, has peaks of 7.5 at 6.2 eV and 8.6 at 8.7 eV.", "Sunlight (AM1.5G) offers 3.1 mA/cm² above the band gap of 2.79 eV, of which a film 500 nm thick on a mirror, with no reflection at its front, absorbs 1.4. With only the radiative loss of a perfect absorber with that gap, a film's efficiency would be 3.2%. That is as uncertain as the absorption near the edge.", "The shift exceeds the gap that it corrects, so the strength of the absorption near the edge is uncertain. Where that absorption is strong, the index is uncertain too, even at long wavelengths. In a magnet one shift for all transitions is crude, and those within an ion's own shell, which colour many such crystals, are missing. r²SCAN misplaces the f levels of Ce, so the transitions from or to them are unreliable.", "A weaker band lies below the main absorption, and the onset at 1 per μm may be either's.", "The remaining notes are on the crystal's structure and ground state.", "The magnetic order is undecided, since the lowest states are too close to rank with confidence. The spins lie 8.1 Å or more apart and hardly couple, so they would be paramagnetic at all but the lowest temperatures."]}, "run_times": {"this_property": ["HSE06 single point with band energies (16 atoms, 3×3×3 k-mesh, bands at 4 k-points, spin-polarised): 2.6 min on 16 vCPUs (Intel Xeon).", "r²SCAN single point with independent-particle optics, 2 runs (16 atoms, 128 k-points, spin-polarised): 39 s (1 k-point for the optics, 51 empty bands) and 5.1 min (96 empty bands, k·p interpolation between the k-points) on 16 vCPUs (Intel Xeon).", "Together these used 2.2 vCPU-hours."]}}